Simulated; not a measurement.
{"formula": "RbLiZnH4", "space_group": "P2_1/m", "property": "Bader charges", "method": {"name": "r²SCAN, with Bader's analysis of the density", "program": "our DFT code", "known_error": "In our tests on over 100 crystals, our DFT code's and VASP's mean charges of an element differed by 0.01 e in the median, and by about 0.3 e at most, in perchlorates, where our DFT code's match a calculation with all the electrons."}, "notes": ["Sites are numbered by element in the order of the structure's list, and are given only where an element's atoms differ by 0.05 e or more.", "A Bader charge is not an oxidation state: in a salt it's usually smaller, and in an alloy it also counts how the atoms share the space.", "Our own script averages the atoms' charges, and gives any maximum of the density on a bond between two like atoms of a non-metal or metalloid to those atoms.", "The remaining notes are on the crystal's structure and ground state.", "The gap in r²SCAN is typically 20 to 30% too narrow, by our tests."], "values": {"mean_charges_e": {"Rb": 0.81, "Li": 0.89, "Zn": 0.6, "H": -0.58}, "charges_of_unlike_sites_e": {"H1": -0.57, "H2": -0.53, "H3": -0.61}, "mean_basin_volumes_Å3": {"Rb": 27.9, "Li": 3.9, "Zn": 16.5, "H": 12.8}}, "structure": {"cell": {"a": 4.838, "b": 5.635, "c": 7.549, "beta": 105.06}, "sites": [["Rb", "2e", 0.2327, 0.25, 0.1339], ["Li", "2e", 0.8488, 0.25, 0.5022], ["Zn", "2e", 0.371, 0.25, 0.6974], ["H", "2e", 0.4779, 0.25, 0.5128], ["H", "2e", 0.6208, 0.25, 0.8866], ["H", "4f", 0.1524, 0.0186, 0.6849]], "relaxed_in": "r²SCAN", "starting_structure": "a calculated one from the Alexandria database"}, "ground_state": {"method": "r²SCAN", "program": "our DFT code", "energy_above_hull_meV_per_atom": 17, "magnetic_order": "none"}, "run_times": {"this_property": ["Our DFT code, r²SCAN single point with Bader charges (14 atoms, 200 k-points): 25 s on 4 vCPUs (Intel Xeon)."]}}